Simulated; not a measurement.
{"material": "InSe on PbI₂", "family": "stacked monolayers of unlike semiconductors", "design": {"first": "PbI2", "second": "InSe"}, "what": "The band offsets of one monolayer on another. The barrier for an electron is the second sheet's conduction edge less the first's, and for a hole the first's valence edge less the second's. Where a sheet's two faces are of different elements, the one named last faces the other sheet. A polar sheet's free structure may be given either way up. No sheet's stability was tested. Structures are Cartesian, in Å.", "method": "The programs are VASP 6.6.1 (our patched build r9) and our DFT code, both without spin polarisation. Each free sheet is relaxed in r²SCAN+rVV10 in VASP, within its structure type, after a rough relaxation in PBEsol. Its band edges against the vacuum are from HSE06 in VASP, plus a shift by spin–orbit coupling. Its r²SCAN edges, which are given for comparison, are also VASP's, without the coupling. For PbI₂, the spin–orbit shift is the difference between HSE06's bands with and without the coupling, in our DFT code. That sheet's bands are then interpolated onto a finer k-mesh, with the help of r²SCAN's bands with the coupling, also from our DFT code. For InSe, the spin–orbit shift is from r²SCAN in VASP. A slightly strained common cell gives the spacing, the binding and the dipole that joining makes, which is added to the offsets. The stack is relaxed in r²SCAN+rVV10 in VASP, with no dipole correction, and then in our DFT code, with a dipole correction, to forces of 0.03 eV/Å. Its binding and dipole are from single points in r²SCAN+rVV10 in our DFT code, with a dipole correction and without spin–orbit coupling. The common cell stands for a twisted or incommensurate stack, on which the spacing and binding depend. The sheets' mixing of states and screening of each other are left out, as are excitons, and an alloy is one ordered cell. The check against measurements used only VASP, with spin–orbit shifts from r²SCAN, so the steps in our DFT code are untested against measurement.", "check_against_measurements": {"summary": "No barrier for electrons was scored against a measurement in this family. Five between dichalcogenides of Mo, W or Pt were missed by 0.07 eV on average (Baranowski 2017, Li 2021, Catanzaro 2023, Zhao 2024, Zhang 2025). The one that was found for another sheet, from MoS₂ into BN, is converted from two measurements for holes that disagree (Xing 2020, Huberich 2026), and the calculation is 1.3 eV under their mean. The barrier for holes failed its check, mostly through doubtful measurements that it missed by up to 2.8 eV, as from WSe₂ into SnS₂ (Zribi 2019). It was 0.4 to 0.5 eV too small into BN from three dichalcogenides (Ulstrup 2019, Sushko 2020, Magorrian 2022), and 0.4 too large from MoSe₂ into PbI₂ (Xiao 2020). From WS₂ into GaS it is 0.97 eV, against 0.58 for stoichiometric GaS and 0.92 for a sulphur-poor film (Lu 2021). The least change below is a guess from those misses. No binding energy was checked.", "properties": {"barrier for electrons": {"bar": "unchecked", "least_change_taken_as_resolved": "0.6 eV"}}, "failed": {"barrier for holes": "an error in a change of 1.12 eV, against a bar of 0.35 and 1.07 for predicting no change, mostly through three doubtful measurements among nine"}}, "caution": "Some of these results are doubtful; see the notes after them.", "first": {"name": "PbI2", "formula": "PbI2", "structure_type": "octahedra, like CdI₂", "edges_against_the_facing_vacuum_eV": {"r2SCAN": {"valence": -6.648, "conduction": -3.652}, "HSE06": {"valence": -6.923, "conduction": -3.611}, "HSE06_with_spin_orbit_shift": {"valence": -6.747, "conduction": -4.297}}, "edges_in_this_cell's_zone": ["0.29 Å⁻¹ from Γ", "Γ"], "gap_eV": 2.45, "least_direct_gap_eV": 2.702, "vacuum_rise_from_far_to_facing_side_eV": 0.0, "before_relaxing": {"symbols": ["I", "Pb", "I"], "cell": [[4.4902, 0.0, 0.0], [-2.2451, 3.888627, 0.0], [0.0, 0.0, 17.543427]], "positions": [[0.0, 2.592418, 7.0], [0.0, 0.0, 8.771713], [2.2451, 1.296209, 10.543427]]}, "relaxed": {"symbols": ["I", "Pb", "I"], "cell": [[4.564774, 0.0, 0.0], [-2.282387, 3.95321, 0.0], [0.0, 0.0, 17.767776]], "positions": [[-0.0, 2.635473, 7.0], [-0.0, 0.0, 8.883888], [2.282387, 1.317737, 10.767776]]}}, "second": {"name": "InSe", "formula": "InSe", "structure_type": "like GaSe, with pairs of bonded cations", "edges_against_the_facing_vacuum_eV": {"r2SCAN": {"valence": -6.247, "conduction": -4.191}, "HSE06": {"valence": -6.51, "conduction": -4.098}, "HSE06_with_spin_orbit_shift": {"valence": -6.481, "conduction": -4.092}}, "edges_in_this_cell's_zone": ["0.26 Å⁻¹ from Γ", "Γ"], "gap_eV": 2.388, "least_direct_gap_eV": 2.426, "vacuum_rise_from_far_to_facing_side_eV": 0.0, "before_relaxing": {"symbols": ["Se", "In", "In", "Se"], "cell": [[4.0348, 0.0, 0.0], [-2.0174, 3.494239, 0.0], [0.0, 0.0, 19.238218]], "positions": [[0.0, 2.329493, 7.0], [0.0, 0.0, 8.199109], [0.0, 0.0, 11.039109], [0.0, 2.329493, 12.238218]]}, "relaxed": {"symbols": ["Se", "In", "In", "Se"], "cell": [[4.011502, 0.0, 0.0], [-2.005751, 3.474063, 0.0], [0.0, 0.0, 19.338105]], "positions": [[-0.0, 2.316042, 7.0], [-0.0, 0.0, 8.276036], [-0.0, 0.0, 11.062069], [-0.0, 2.316042, 12.338105]]}}, "alignment": "type II, with electrons in PbI₂ and holes in InSe, 2.13 eV apart", "barriers_from_first_into_second_eV": {"electron": 0.263, "hole": -0.325}, "stack": {"principal_strains": [[-0.0018, -0.0018], [0.0018, 0.0018]], "spacing_A": 3.576, "rigid_binding_meV_per_A2": 9.85, "rise_of_second_sheet_by_the_dipole_eV": 0.059, "before_relaxing": {"symbols": ["I", "Pb", "I", "I", "Pb", "I", "I", "Pb", "I", "I", "Pb", "I", "I", "Pb", "I", "I", "Pb", "I", "I", "Pb", "I", "Se", "In", "In", "Se", "Se", "In", "In", "Se", "Se", "In", "In", "Se", "Se", "In", "In", "Se", "Se", "In", "In", "Se", "Se", "In", "In", "Se", "Se", "In", "In", "Se", "Se", "In", "In", "Se", "Se", "In", "In", "Se"], "cell": [[12.0559, 0.0, 0.0], [-6.027951, 10.440716, 0.0], [0.0, 0.0, 26.579881]], "positions": [[5.166815, 0.994354, 7.0], [7.750222, 1.491531, 8.883888], [6.02795, 3.480239, 10.767776], [4.305679, 5.468947, 7.0], [6.889086, 5.966123, 8.883888], [5.166814, 7.954831, 10.767776], [0.861136, 2.485885, 7.0], [3.444543, 2.983062, 8.883888], [1.722271, 4.97177, 10.767776], [3.444543, 9.943539, 7.0], [0.0, 0.0, 8.883888], [10.333629, 1.988708, 10.767776], [-0.0, 6.960477, 7.0], [2.583407, 7.457654, 8.883888], [0.861135, 9.446362, 10.767776], [8.611358, 3.977416, 7.0], [-0.861136, 4.474593, 8.883888], [-2.583408, 6.4633, 10.767776], [-4.305679, 8.452008, 7.0], [-1.722272, 8.949185, 8.883888], [2.583407, 0.497177, 10.767776], [-1.699317, 5.970398, 19.579881], [-3.708634, 7.130477, 18.303845], [-3.708634, 7.130477, 15.517812], [-1.699317, 5.970398, 14.241776], [2.319316, 5.970398, 19.579881], [0.31, 7.130477, 18.303845], [0.31, 7.130477, 15.517812], [2.319316, 5.970398, 14.241776], [6.33795, 5.970398, 19.579881], [4.328633, 7.130477, 18.303845], [4.328633, 7.130477, 15.517812], [6.33795, 5.970398, 14.241776], [0.31, 2.490159, 19.579881], [-1.699317, 3.650239, 18.303845], [-1.699317, 3.650239, 15.517812], [0.31, 2.490159, 14.241776], [4.328633, 2.490159, 19.579881], [2.319317, 3.650239, 18.303845], [2.319317, 3.650239, 15.517812], [4.328633, 2.490159, 14.241776], [8.347267, 2.490159, 19.579881], [6.33795, 3.650239, 18.303845], [6.33795, 3.650239, 15.517812], [8.347267, 2.490159, 14.241776], [-3.708634, 9.450637, 19.579881], [0.31, 0.17, 18.303845], [0.31, 0.17, 15.517812], [-3.708634, 9.450637, 14.241776], [0.309999, 9.450637, 19.579881], [4.328633, 0.17, 18.303845], [4.328633, 0.17, 15.517812], [0.309999, 9.450637, 14.241776], [4.328633, 9.450637, 19.579881], [8.347267, 0.17, 18.303845], [8.347267, 0.17, 15.517812], [4.328633, 9.450637, 14.241776]]}, "relaxed": {"symbols": ["I", "Pb", "I", "I", "Pb", "I", "I", "Pb", "I", "I", "Pb", "I", "I", "Pb", "I", "I", "Pb", "I", "I", "Pb", "I", "Se", "In", "In", "Se", "Se", "In", "In", "Se", "Se", "In", "In", "Se", "Se", "In", "In", "Se", "Se", "In", "In", "Se", "Se", "In", "In", "Se", "Se", "In", "In", "Se", "Se", "In", "In", "Se", "Se", "In", "In", "Se"], "cell": [[12.0559, 0.0, 0.0], [-6.027951, 10.440716, 0.0], [0.0, 0.0, 26.754287]], "positions": [[5.182804, 1.003927, 7.038233], [7.76538, 1.505003, 8.93024], [6.047925, 3.49269, 10.831333], [4.299035, 5.452997, 7.007576], [6.875715, 5.963332, 8.907292], [5.166695, 7.909842, 10.836782], [0.847993, 2.470229, 7.087366], [3.458308, 2.984449, 8.93478], [1.701232, 4.943246, 10.806012], [3.476523, 9.93961, 7.072806], [0.00323, -0.001827, 8.99425], [10.321296, 1.988863, 10.863661], [-0.011804, 6.950336, 7.05714], [2.596839, 7.432908, 8.913118], [0.896269, 9.435817, 10.764952], [8.616432, 3.977158, 7.025284], [-0.882112, 4.467976, 8.946181], [-2.628829, 6.496659, 10.791153], [-4.318396, 8.483839, 7.057362], [-1.724658, 8.96663, 8.918382], [2.616302, 0.532163, 10.842824], [-1.702678, 5.954572, 19.724682], [-3.707892, 7.119113, 18.45173], [-3.705869, 7.106972, 15.66654], [-1.670328, 5.958968, 14.425976], [2.339334, 5.969984, 19.72272], [0.313961, 7.129209, 18.486166], [0.319407, 7.127708, 15.711813], [2.330103, 5.999462, 14.418169], [6.33716, 5.962548, 19.71702], [4.340916, 7.139577, 18.445607], [4.354286, 7.15145, 15.658167], [6.343856, 5.970386, 14.366294], [0.315497, 2.487887, 19.712559], [-1.698544, 3.638302, 18.443584], [-1.694298, 3.623934, 15.655539], [0.32334, 2.493075, 14.36646], [4.326884, 2.499321, 19.717823], [2.320189, 3.654933, 18.441237], [2.320515, 3.658327, 15.652624], [4.3141, 2.481649, 14.374044], [8.338676, 2.499404, 19.71599], [6.331725, 3.650603, 18.431364], [6.325845, 3.649929, 15.639366], [8.338151, 2.490095, 14.374389], [-3.721937, 9.442074, 19.717824], [0.309409, 0.171794, 18.435206], [0.308963, 0.174333, 15.644589], [-3.713291, 9.423207, 14.396372], [0.303369, 9.462384, 19.727748], [4.31352, 0.174706, 18.462194], [4.296181, 0.177816, 15.680208], [0.287668, 9.448339, 14.452773], [4.331135, 9.458422, 19.716426], [8.344055, 0.176834, 18.456669], [8.341897, 0.184233, 15.67311], [4.313402, 9.471228, 14.382267]]}}, "notes_on_the_results": {"warnings": ["One barrier is too near zero for this method to settle the type of alignment."]}, "run_times": ["HSE06 bands of a free sheet in our DFT code, on 12×12 k-points (3 atoms): 80 s on 16 vCPUs (Intel Xeon).", "HSE06 bands of a free sheet with spin–orbit coupling in our DFT code, on 12×12 k-points (3 atoms): 552 s on 16 vCPUs (Intel Xeon).", "r²SCAN bands of a free sheet with spin–orbit coupling in our DFT code, on 24×24 k-points (3 atoms): 36 s on 16 vCPUs (Intel Xeon).", "relaxation in r²SCAN+rVV10, in our DFT code (57 atoms): 40 s on 16 vCPUs (AMD EPYC).", "single point in r²SCAN+rVV10, in our DFT code (57 atoms): 21 s on 16 vCPUs (AMD EPYC).", "single point in r²SCAN+rVV10, in our DFT code, 2 runs (21 to 36 atoms): 14 to 23 s each on 8 vCPUs (AMD EPYC)."]}